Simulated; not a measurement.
{"formula": "Ta", "space_group": "Im-3m", "property": "dilute substitutional solute", "of": {"solute": "Nb"}, "method": {"name": "r²SCAN supercell, relaxed in a fixed cell and corrected for its strain", "program": "dft", "known_error": "In pure non-magnetic metals, plain r²SCAN missed 22 measured heats of solution by 0.13 eV on average and up to 0.5, 32 changes of volume by 0.6 Å³ and up to 3.8, with transition metals' the worst, and 18 bindings with a vacancy by 0.07 eV and up to 0.2, and all three heats at saturation were 0.3 to 0.7 eV too high."}, "notes": ["One atom of Nb took the place of one of Ta in a supercell of 54 atoms that repeats every 9.9 Å, and the atoms were relaxed in the fixed cell.", "No site between the atoms was calculated. Each relaxation kept its starting symmetry, so a lower form with less would have been missed. Zero-point motion and the entropy of vibrations are left out.", "The values leave out spin–orbit coupling.", "The remaining notes are on the crystal's structure and ground state.", "A real form can lie above another if it is made at high pressure or temperature. DFT can also misrank two forms, as r²SCAN puts rutile above anatase, and hcp Co above bcc."], "caution": "The crystal's structure or ground state is in some doubt; see the notes after the results.", "values": {"replaces": "Ta", "heat_of_solution_from_its_element_eV": -0.01, "heat_of_solution_at_saturation_eV": -0.01, "change_of_volume_Å3_per_solute_atom": 0.0, "strongest_binding_with_a_neighbouring_vacancy_eV": -0.01}, "structure": {"cell": {"a": 3.305}, "sites": [["Ta", "2a", 0, 0, 0]], "relaxed_in": "r²SCAN", "starting_structure": "a measured one from the Crystallography Open Database"}, "ground_state": {"method": "r²SCAN", "program": "dft", "energy_above_hull_meV_per_atom": 9, "magnetic_order": "none"}, "notes_on_the_results": {"notes": ["Its heat of solution is −0.01 eV, counted from bcc Nb (space group Im-3m). None of the compounds of Nb that were calculated would form first, so the heat at saturation is the same. With little or no cost even then, it may dissolve far beyond the dilute limit, or form a compound that isn't listed.", "Relaxing moves the nearest atoms: 14 Ta by under 0.01 Å on average. By the cell's stress and the host's bulk modulus, each atom of Nb would hardly change the crystal's volume, by 0.0 Å³. The Nb has next to no moment.", "Its binding energy with a vacancy of Ta at 2.86 Å is −0.01 eV, which is too little to tell from none. There the Nb moves 0.17 Å towards the empty site. With other neighbours it is −0.03 eV for Ta at 3.30 Å. Each is counted from the solute and the vacancy in cells of their own, with every cell corrected for its strain.", "The remaining notes are on the crystal's structure and ground state.", "The crystal lies 9 meV per atom above another structure of this formula, a measured one (COD 2105715) in space group P-42_1m."]}, "run_times": {"this_property": ["Choice of a supercell: 4 s on 16 vCPUs (Intel Xeon).", "r²SCAN single point, 3 runs (1 atom, 6,912 k-points): 4 to 5 s each on 4 vCPUs (AMD EPYC), summing to 14 s.", "r²SCAN single point, 8 runs: from 21 s (54 atoms, 3×3×3 k-mesh, spin-polarised) to 95 s (53 atoms, 128 k-points) on 16 vCPUs (AMD EPYC), summing to 7.0 min.", "r²SCAN relaxation in a fixed cell, 8 runs (3×3×3 k-mesh): from 13 s (54 atoms, 3 steps) to 65 s (53 atoms, 8 steps) on 16 vCPUs (AMD EPYC), summing to 4.7 min.", "Together these used 3.2 vCPU-hours.", "Its runs, timed or not, include those on the perfect crystal, but not any shared ones behind its elements' energies and its competing phases."]}}